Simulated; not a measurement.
{"formula": "K2TlInCl4", "space_group": "P2/m", "property": "Bader charges", "method": {"name": "r²SCAN+rVV10, with Bader's analysis of the density", "program": "our DFT code", "known_error": "In our tests on over 100 crystals, our DFT code's and VASP's mean charges of an element differed by 0.01 e in the median, and by about 0.3 e at most, in perchlorates, where our DFT code's match a calculation with all the electrons."}, "notes": ["A Bader charge is not an oxidation state: in a salt it's usually smaller, and in an alloy it also counts how the atoms share the space.", "Our own script averages the atoms' charges, and gives any maximum of the density on a bond between two like atoms of a non-metal or metalloid to those atoms.", "The values leave out spin–orbit coupling.", "The remaining notes are on the crystal's structure and ground state.", "Without spin–orbit coupling, the gap in r²SCAN+rVV10 of a halide of Tl or Pb is typically about 10% too narrow.", "With spin–orbit coupling a gap in r²SCAN+rVV10 is usually too narrow, so it needn't be nearer the real one than the gap without."], "structure": {"cell": {"a": 7.652, "b": 4.419, "c": 7.806, "beta": 109.08}, "sites": [["K", "1a", 0, 0, 0], ["K", "1e", 0.5, 0.5, 0], ["Tl", "1f", 0, 0.5, 0.5], ["In", "1g", 0.5, 0, 0.5], ["Cl", "2m", 0.2543, 0, 0.7603], ["Cl", "2n", 0.2475, 0.5, 0.2399]], "relaxed_in": "r²SCAN+rVV10", "starting_structure": "a calculated one from the Alexandria database"}, "values": {"mean_charges_e": {"K": 0.85, "Tl": 0.72, "In": 0.78, "Cl": -0.8}, "mean_basin_volumes_Å3": {"K": 21.0, "Tl": 32.4, "In": 31.5, "Cl": 35.9}}, "ground_state": {"method": "r²SCAN+rVV10", "program": "our DFT code", "energy_above_hull_meV_per_atom": 53, "magnetic_order": "none"}, "run_times": {"this_property": ["Our DFT code, r²SCAN+rVV10 single point with Bader charges (8 atoms, 144 k-points): 45 s on 4 vCPUs (Intel Xeon)."]}}